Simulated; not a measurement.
{"formula": "CrOBr", "space_group": "Pmmn", "property": "electric field gradients and quadrupole couplings", "method": {"name": "r²SCAN+U+rVV10 (U = 1 eV on Cr)", "program": "dft", "known_error": "In our tests on 74 crystals, none a known magnet or with a U, 83 quadrupole couplings lay typically 10% from the measured ones, but small ones can be far off, and in four salts with nearly degenerate d orbitals Fe's Mössbauer splittings were mostly 1.6 to 3 times too large."}, "notes": ["The gradients are for atoms at rest. Vzz is the tensor's principal value of largest size. A coupling is the size of eQVzz/h, for the isotope's tabulated quadrupole moment Q (Stone, IAEA, INDC(NDS)-0833, 2021).", "The gradients are those of the magnetic state, whose order, uneven filling of the orbitals or slight distortion can give a site a gradient or an asymmetry that the structure's symmetry forbids. Where it makes a site's atoms differ, the largest is given. An NQR line leaves out the hyperfine field of that order, which would split it.", "The remaining notes are on the crystal's structure and ground state.", "In our tests on oxides, the gap in r²SCAN with a U missed measured ones by 0.5 eV on average, and was about as often too wide as too narrow.", "r²SCAN+U+rVV10 can choose the wrong magnetic order, or give one to a crystal that really has none."], "caution": "The crystal's structure or ground state is in some doubt; see the notes after the results.", "structure": {"origin_choice": 2, "cell": {"a": 3.29, "b": 3.858, "c": 8.224}, "sites": [["Cr", "2a", 0.25, 0.25, 0.1003], ["O", "2b", 0.25, 0.75, 0.0486], ["Br", "2b", 0.25, 0.75, 0.6755]], "relaxed_in": "r²SCAN+U+rVV10 (U = 1 eV on Cr)", "starting_structure": "a measured one from the Crystallography Open Database"}, "values": {"sites": {"Cr": {"Vzz_1e21_V_per_m2": -2.92, "asymmetry": 0.18, "isotope": "53Cr", "quadrupole_coupling_size_MHz": 10.6, "highest_NQR_line_MHz": 5.32}, "O": {"Vzz_1e21_V_per_m2": -2.36, "asymmetry": 0.29, "isotope": "17O", "quadrupole_coupling_size_MHz": 1.46, "highest_NQR_line_MHz": 0.432}, "Br": {"Vzz_1e21_V_per_m2": -23.7, "asymmetry": 0.19, "Vzz_axis": "along b", "isotope": "79Br", "quadrupole_coupling_size_MHz": 177, "highest_NQR_line_MHz": 89.1}}}, "ground_state": {"method": "r²SCAN+U+rVV10", "program": "dft", "energy_above_hull_meV_per_atom": 59, "magnetic_order": "ferromagnetic", "kind_of_order_is_decided_in_this_method": false}, "notes_on_the_results": {"notes": ["By Löwdin's projections, Br's p orbital along the axis of Vzz holds 1.93 electrons, and the two across it 1.71 each on average. These counts move charge from anions to cations, so they compare only between sites with like neighbours, and to about 0.03 electron. In our tests such counts followed large changes of a gradient, but not always those of about 10%.", "The remaining notes are on the crystal's structure and ground state.", "The magnetic order is undecided, since the lowest states are too close to rank with confidence.", "The gap depends on the order: in r²SCAN+U+rVV10 and on the same k-points, another state, with opposed spins and no net moment, has a gap that is 0.16 eV wider."]}, "run_times": {"this_property": ["r²SCAN+U+rVV10 single point with electric field gradients (6 atoms, 448 k-points, spin-polarised): 28 s on 4 vCPUs (AMD EPYC).", "r²SCAN+U+rVV10 single point (6 atoms, 448 k-points, spin-polarised): 26 s on 4 vCPUs (AMD EPYC).", "Together these used 3.6 vCPU-minutes."]}}